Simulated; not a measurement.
{"formula": "YScPd4Zn2", "space_group": "R-3m", "property": "plasma frequency and Fermi velocity", "method": {"name": "r²SCAN", "program": "The DFT code and BoltzTraP2 26.3.1", "known_error": "In our tests on 28 metals, its plasma frequencies missed the measured ones by 13% in the median and were mostly too high, most of all in the magnets Fe and FeSn, at 1.7 and 2.6 times the measured."}, "notes": ["BoltzTraP2 interpolated the bands from 1248 irreducible k-points. The sums over the Fermi surface are at 300 K, without spin–orbit coupling. The plasma frequency is Drude's, unscreened. All electrons are taken to have one mean free path λ, which isn't calculated. Correlations that make electrons heavier are left out."], "structure": {"cell": {"a": 4.433, "c": 24.007}, "sites": [["Y", "3a", 0, 0, 0], ["Sc", "3b", 0, 0, 0.5], ["Pd", "6c", 0, 0, 0.1248], ["Pd", "6c", 0, 0, 0.391], ["Zn", "6c", 0, 0, 0.2443]], "relaxed_in": "r²SCAN", "starting_structure": "a calculated one from the Alexandria database"}, "values": {"plasma_frequency_eV": 5.73, "rms_fermi_velocity_1e5_m_per_s": 6.57, "resistivity_times_mean_free_path_1e-16_ohm_m2": 10.1, "lowest_plasma_frequency_eV": 4.53, "highest_plasma_frequency_eV": 6.24, "resistivity_times_mean_free_path_along_best_axis_1e-16_ohm_m2": 8.66, "resistivity_times_mean_free_path_along_worst_axis_1e-16_ohm_m2": 15.3}, "ground_state": {"method": "r²SCAN", "program": "dft", "energy_above_hull_meV_per_atom": 56, "magnetic_order": "none"}, "notes_on_the_results": {"notes": ["The plasma frequency is 6.24 eV in the ab plane and 4.53 along c, with a root mean square of 5.73. On their own k-mesh, these sums have 0.50 states per eV and atom at the Fermi level.", "The resistivity times λ is 8.66 × 10⁻¹⁶ Ω m² in the ab plane and 15.3 along c, with a harmonic mean of 10.1."]}, "run_times": {"this_property": ["r²SCAN single point with band energies (8 atoms, 392 k-points, bands at 66 k-points): 10 s on 4 vCPUs (AMD EPYC).", "r²SCAN single point with band energies, 6 runs (8 atoms, 392 k-points): from 9 s (bands at 169 k-points) to 18 s (bands at 1,248 k-points) on 16 vCPUs, summing to 76 s.", "BoltzTraP2, band interpolation and Boltzmann transport, 4 runs (8 atoms, 4 bands): from 7 s (66 irreducible k-points) to 12 s (1,248 irreducible k-points) on 4 vCPUs (AMD EPYC), summing to 37 s.", "Together these used 23 vCPU-minutes."]}}